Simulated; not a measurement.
{"material": "amorphous SiO₂/largely crystalline HfO₂ with an oxide layer of 75% La and 25% Rb", "family": "dipole layers between amorphous silica and largely crystalline hafnia", "design": {"dopant": "Rb", "codopant": "La", "share": 75}, "added_cations_1e14_per_cm2": {"La": 5.44, "Rb": 1.81}, "method": "Learned potentials made this structure. NEP89 quenched the two films, and PET-MAD relaxed them, and then, with every mass set to 25 u, melted the middle of the stack at 5000 K, held it at 3200 K for 4.5 ps, cooled it to 1400 K in 9 ps and then to 100 K, and relaxed it. r²SCAN at 500 eV (PAW, Γ point, dipole correction) then relaxed it for up to 12 steps, towards 0.12 eV/Å. Atoms tagged 0 stayed where the potentials put them, and those tagged 2 moved as one body. The undoped stacks' and crystalline oxides' values were calculated beforehand in the DFT code, with the same PAW files. A threshold shift is the vacuum step of a blank, which is the same stack with a layer of HfO₂, less this stack's.", "check_against_measurements": "This method missed its check: for six elements, differences between mean shifts were 0.32 V off, where 0.25 was allowed and predicting no change gives 0.44. That supports a large change's direction, and not its size. The other quantities are unchecked. No measured shift was compared for Rb.", "limits": "There is no silicon channel, gate metal or fixed charge, and the layer was put at the interface by hand. The potentials have no explicit long-range electrostatics. PET-MAD's energies favour large dipoles more than r²SCAN's do, so it probably exaggerates differences between layers. The slab's free faces can set its gap. The melt's height is fixed by an assumed volume for each oxide, which the added thickness mostly repeats.", "note": "This is one small glass. Its step scatters from glass to glass by 0.6 to 1.2 V, depending on the layer, so only the mean of many is a prediction. A state's shares are as the DFT code divides it among the atoms, and another division would give other shares.", "zero_of_the_shifts": "The blank only adds HfO₂ to HfO₂, which should shift nothing, yet its vacuum step lies 0.26 ± 0.05 V from that of the stack with no layer, for an unknown cause. So the zero of these shifts is unsure by about that much, and those from the blank were mostly more negative than the measured ones.", "threshold_shift_of_all_cells_V": {"mean": -1.153, "standard_error": 0.085, "cells": 126, "mean_from_the_stack_with_no_layer": -0.885}, "r2SCAN": {"vacuum_step_hafnia_less_silica_eV": -0.713, "slab_gap_eV": 3.946, "highest_filled_state_shares": {"O": 0.94, "Si": 0.05, "Hf": 0.0, "La": 0.0, "Rb": 0.01}, "lowest_empty_state_shares": {"O": 0.38, "Si": 0.0, "Hf": 0.5, "La": 0.12, "Rb": 0.0}, "threshold_shift_V": -0.625, "largest_force_left_eV_per_angstrom": 0.101, "dopants": {"La": {"effective_coordination_number": 5.59, "oxygen_bond_angstrom": 2.448, "share_of_its_oxygens_on_Si": 0.42, "share_of_its_oxygens_on_Hf": 0.65}, "Rb": {"effective_coordination_number": 7.5, "oxygen_bond_angstrom": 3.05, "share_of_its_oxygens_on_Si": 1.0, "share_of_its_oxygens_on_Hf": 0.12}}, "Si_O_Si_bridges": 42, "oxygens_on_one_Si": 12, "O_O_bonds": 0}, "structure_from_the_learned_potentials": {"cell_angstrom": [10.5, 10.5, 30.0], "elements": "O Si O O O O Si O O O Si O O O Si O O Si O Si O Si O O O Si O Si Si O Si Si O O O O Si O O O O O Si O O O O O Si Si Si Si O O O O O O O O Si O O Si Si Si O O Si O Si O Hf O O O Hf Hf Hf O O O Hf Hf O O O Hf Hf O O Hf O O O O Hf O O Hf Hf Hf O O O O O O Hf O Hf O O O O O Hf O Hf Hf O Hf O Hf O O O O O O Hf O Hf O O O O O Hf Hf O O O O O O La O La O Rb O La O O O O La La O Rb La", "tags": "101011110110010110111010100010111101110000100001001010100100000101101100222222211122122112121111122112221122211121212121212121212211221212111211111111111111111111", "positions_angstrom": [[7.011, 2.45, 11.41], [9.276, 6.598, 9.195], [0.582, 0.107, 10.985], [2.996, 5.014, 5.478], [8.397, 0.237, 11.245], [7.162, 7.199, 12.567], [10.183, 4.634, 12.878], [5.918, 6.433, 14.74], [1.563, 6.036, 7.209], [8.72, 6.346, 10.669], [9.75, 10.203, 11.997], [9.256, 2.443, 7.762], [2.486, 1.594, 9.202], [1.395, 9.651, 16.431], [8.118, 1.306, 7.651], [5.74, 0.226, 10.817], [4.08, 3.404, 12.343], [5.619, 5.34, 8.749], [3.173, 0.585, 11.459], [1.876, 1.103, 10.65], [0.769, 4.186, 13.977], [3.418, 9.474, 7.732], [1.458, 2.544, 11.339], [8.483, 7.932, 8.676], [3.001, 8.38, 18.688], [4.455, 5.193, 6.181], [5.246, 6.572, 5.818], [1.819, 4.564, 6.545], [4.276, 9.964, 10.855], [4.248, 5.209, 7.839], [2.404, 9.351, 15.102], [1.339, 3.959, 10.496], [4.574, 5.92, 12.564], [8.399, 3.776, 15.609], [0.328, 7.123, 9.141], [7.167, 2.136, 14.006], [6.139, 6.06, 13.198], [0.38, 4.874, 11.403], [0.644, 3.569, 9.05], [4.739, 2.2, 7.895], [10.146, 8.079, 6.767], [4.772, 8.794, 7.156], [8.729, 7.108, 12.108], [6.522, 4.073, 8.23], [7.016, 1.912, 6.617], [3.622, 9.763, 9.335], [6.17, 6.789, 8.277], [4.319, 8.73, 11.77], [5.922, 2.996, 7.139], [5.887, 7.631, 6.903], [7.121, 1.033, 10.638], [8.675, 8.676, 7.251], [9.516, 8.532, 11.971], [8.685, 10.321, 7.3], [2.766, 4.779, 10.556], [0.257, 4.085, 6.442], [2.465, 3.141, 7.067], [9.511, 6.114, 13.143], [2.119, 8.528, 7.585], [7.323, 1.287, 9.066], [10.026, 3.853, 7.896], [3.101, 0.407, 6.999], [5.366, 3.873, 5.879], [7.5, 3.162, 12.776], [0.922, 7.451, 7.648], [7.242, 2.646, 15.597], [9.082, 3.465, 12.673], [9.201, 5.213, 8.296], [4.195, 4.709, 11.438], [5.315, 5.082, 10.303], [3.167, 1.871, 7.747], [7.318, 8.254, 6.413], [9.769, 2.453, 22.992], [8.414, 9.456, 24.453], [3.163, 5.952, 24.463], [8.413, 5.952, 24.454], [9.782, 5.951, 22.986], [7.112, 4.2, 24.092], [9.781, 9.454, 22.984], [4.744, 6.091, 20.822], [0.23, 1.977, 17.189], [5.825, 3.184, 18.638], [1.867, 7.702, 24.093], [7.118, 7.703, 24.084], [0.542, 3.962, 18.984], [8.355, 0.716, 22.503], [5.964, 2.455, 24.521], [4.264, 3.389, 17.153], [3.658, 6.462, 18.619], [3.105, 4.195, 22.512], [2.239, 6.355, 20.227], [1.859, 0.704, 24.1], [4.621, 5.482, 17.067], [3.424, 9.482, 20.972], [3.451, 4.326, 19.168], [10.282, 5.654, 20.911], [0.557, 7.682, 16.903], [0.711, 2.453, 24.522], [5.634, 4.2, 22.708], [5.223, 4.15, 20.279], [1.553, 4.489, 20.595], [4.529, 5.953, 22.99], [0.386, 4.2, 22.71], [5.974, 5.958, 24.512], [9.719, 6.342, 16.393], [9.446, 2.664, 20.632], [3.118, 7.705, 22.508], [5.633, 0.707, 22.708], [4.517, 2.454, 22.999], [7.234, 9.248, 19.968], [3.245, 0.912, 20.454], [0.476, 7.877, 18.861], [5.975, 9.451, 24.514], [5.62, 7.18, 18.611], [5.644, 7.704, 22.696], [10.446, 9.284, 20.856], [7.112, 0.706, 24.091], [6.996, 5.116, 20.384], [4.529, 9.454, 22.992], [9.207, 8.9, 19.258], [3.155, 2.456, 24.481], [1.805, 8.311, 20.462], [8.356, 4.194, 22.504], [8.887, 4.539, 20.035], [0.722, 5.956, 24.517], [8.565, 4.328, 18.134], [3.163, 9.456, 24.464], [4.683, 2.337, 20.942], [0.385, 0.707, 22.709], [3.104, 0.716, 22.513], [3.254, 10.225, 17.632], [1.784, 2.398, 20.62], [1.86, 4.2, 24.099], [8.406, 2.455, 24.472], [1.869, 7.878, 14.673], [0.396, 7.703, 22.699], [5.816, 3.342, 15.911], [8.369, 7.705, 22.499], [6.614, 7.292, 20.265], [0.265, 1.809, 19.202], [9.201, 0.48, 18.91], [0.721, 9.45, 24.515], [9.318, 8.937, 17.155], [8.314, 6.983, 19.272], [3.46, 1.576, 16.891], [9.884, 0.168, 13.513], [6.916, 1.027, 19.098], [6.779, 4.597, 12.936], [3.5, 6.105, 15.115], [2.41, 0.134, 14.164], [1.858, 7.64, 11.638], [2.088, 6.319, 17.119], [0.133, 4.239, 16.537], [4.62, 0.36, 18.984], [7.503, 1.34, 16.55], [3.835, 9.195, 15.924], [1.819, 0.336, 19.071], [7.302, 5.767, 16.969], [9.659, 0.364, 15.971], [2.966, 3.895, 15.602], [5.925, 9.677, 13.812], [2.621, 2.394, 13.799]]}, "structure_after_r2SCAN": {"cell_angstrom": [10.5, 10.5, 30.0], "elements": "O Si O O O O Si O O O Si O O O Si O O Si O Si O Si O O O Si O Si Si O Si Si O O O O Si O O O O O Si O O O O O Si Si Si Si O O O O O O O O Si O O Si Si Si O O Si O Si O Hf O O O Hf Hf Hf O O O Hf Hf O O O Hf Hf O O Hf O O O O Hf O O Hf Hf Hf O O O O O O Hf O Hf O O O O O Hf O Hf Hf O Hf O Hf O O O O O O Hf O Hf O O O O O Hf Hf O O O O O O La O La O Rb O La O O O O La La O Rb La", "tags": "101011110110010110111010100010111101110000100001001010100100000101101100222222211122122112121111122112221122211121212121212121212211221212111211111111111111111111", "positions_angstrom": [[6.864, 2.546, 11.305], [9.276, 6.598, 9.195], [0.56, 0.192, 10.984], [2.996, 5.014, 5.478], [8.364, 0.36, 11.245], [7.114, 7.388, 12.373], [10.086, 4.735, 12.73], [5.892, 6.784, 14.53], [1.563, 6.036, 7.209], [8.684, 6.35, 10.641], [9.711, 10.287, 11.954], [9.256, 2.443, 7.762], [2.486, 1.594, 9.202], [1.319, 10.244, 16.189], [8.118, 1.306, 7.651], [5.738, 0.209, 10.81], [4.119, 3.511, 12.301], [5.619, 5.34, 8.749], [3.197, 0.634, 11.417], [1.882, 1.17, 10.681], [0.604, 4.242, 13.861], [3.418, 9.474, 7.732], [1.48, 2.627, 11.333], [8.483, 7.932, 8.676], [3.094, 9.015, 18.326], [4.455, 5.193, 6.181], [5.246, 6.572, 5.818], [1.819, 4.564, 6.545], [4.258, 10.0, 10.859], [4.248, 5.209, 7.839], [2.184, 9.858, 14.8], [1.348, 4.012, 10.471], [4.493, 6.081, 12.449], [8.285, 4.203, 15.36], [0.328, 7.123, 9.141], [7.1, 2.401, 13.889], [6.073, 6.278, 13.022], [0.396, 4.991, 11.321], [0.644, 3.569, 9.05], [4.739, 2.2, 7.895], [10.146, 8.079, 6.767], [4.772, 8.794, 7.156], [8.69, 7.221, 12.014], [6.522, 4.073, 8.23], [7.016, 1.912, 6.617], [3.622, 9.763, 9.335], [6.17, 6.789, 8.277], [4.268, 8.788, 11.846], [5.922, 2.996, 7.139], [5.887, 7.631, 6.903], [7.067, 1.091, 10.625], [8.675, 8.676, 7.251], [9.506, 8.617, 11.841], [8.685, 10.321, 7.3], [2.77, 4.839, 10.483], [0.257, 4.085, 6.442], [2.465, 3.141, 7.067], [9.462, 6.226, 13.054], [2.119, 8.528, 7.585], [7.323, 1.287, 9.066], [10.026, 3.853, 7.896], [3.101, 0.407, 6.999], [5.366, 3.873, 5.879], [7.391, 3.356, 12.595], [0.922, 7.451, 7.648], [7.105, 3.11, 15.403], [8.974, 3.611, 12.401], [9.201, 5.213, 8.296], [4.171, 4.798, 11.394], [5.332, 5.131, 10.296], [3.167, 1.871, 7.747], [7.318, 8.254, 6.413], [9.827, 3.082, 22.616], [8.472, 10.086, 24.076], [3.221, 6.581, 24.086], [8.471, 6.581, 24.078], [9.839, 6.58, 22.609], [7.17, 4.829, 23.715], [9.839, 10.083, 22.607], [4.768, 6.73, 20.427], [0.296, 2.536, 16.887], [5.827, 3.857, 18.281], [1.925, 8.331, 23.716], [7.176, 8.332, 23.707], [0.549, 4.535, 18.685], [8.413, 1.346, 22.126], [6.022, 3.084, 24.144], [4.182, 3.961, 16.886], [3.687, 7.089, 18.328], [3.163, 4.824, 22.135], [2.251, 6.999, 19.888], [1.917, 1.334, 23.723], [4.614, 6.026, 16.815], [3.486, 10.117, 20.578], [3.426, 4.909, 18.876], [10.321, 6.28, 20.553], [0.475, 8.218, 16.521], [0.769, 3.082, 24.145], [5.692, 4.829, 22.331], [5.246, 4.769, 19.929], [1.605, 5.1, 20.245], [4.587, 6.582, 22.613], [0.443, 4.829, 22.333], [6.031, 6.587, 24.136], [9.635, 6.864, 16.104], [9.459, 3.241, 20.319], [3.176, 8.334, 22.132], [5.691, 1.336, 22.331], [4.575, 3.083, 22.622], [7.244, 9.861, 19.636], [3.285, 1.539, 20.074], [0.521, 8.552, 18.492], [6.032, 10.08, 24.137], [5.669, 7.804, 18.236], [5.702, 8.333, 22.319], [10.479, 9.937, 20.496], [7.17, 1.334, 23.714], [7.016, 5.726, 20.016], [4.586, 10.083, 22.615], [9.227, 9.491, 18.91], [3.213, 3.085, 24.104], [1.821, 8.957, 20.071], [8.414, 4.823, 22.127], [8.921, 5.132, 19.736], [0.78, 6.585, 24.14], [8.585, 4.826, 17.854], [3.221, 10.085, 24.087], [4.767, 2.93, 20.566], [0.443, 1.336, 22.332], [3.162, 1.345, 22.136], [3.203, 10.813, 17.232], [1.819, 2.996, 20.28], [1.918, 4.829, 23.722], [8.464, 3.084, 24.095], [1.586, 8.367, 14.506], [0.454, 8.332, 22.323], [5.666, 3.826, 15.579], [8.427, 8.334, 22.122], [6.641, 7.912, 19.906], [0.284, 2.388, 18.887], [9.226, 1.067, 18.53], [0.779, 10.079, 24.138], [9.239, 9.457, 16.827], [8.355, 7.581, 18.962], [3.412, 2.125, 16.3], [9.729, 0.208, 13.482], [6.923, 1.648, 18.85], [6.716, 4.816, 12.766], [3.471, 6.747, 14.912], [2.05, 0.574, 13.81], [1.802, 7.753, 11.495], [2.073, 6.956, 16.865], [0.088, 4.78, 16.268], [4.58, 1.092, 18.514], [7.333, 1.867, 16.444], [3.682, 9.688, 15.49], [1.851, 0.943, 18.707], [7.262, 6.266, 16.719], [9.543, 0.94, 15.764], [2.831, 4.583, 15.47], [6.102, 9.896, 13.739], [2.644, 2.77, 13.911]]}, "run_times": ["melt and quench of 2 cells with the learned potential PET-MAD, 64 runs (162 atoms): 1,971 to 5,144 s each on 4 vCPUs (AMD EPYC, Intel Xeon).", "r²SCAN relaxation, 126 runs (162 atoms): 99 to 1,410 s each on 16 vCPUs (AMD EPYC, Intel Xeon).", "HSE06 single point, 4 runs (162 atoms): 381 to 1,614 s each on 16 vCPUs (AMD EPYC, Intel Xeon)."]}